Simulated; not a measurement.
{"material": "Pm-3m LaSn₃(100) on I4/mcm Mo₅Si₃(100)", "family": "joints between two conductors", "design": {"substrate": "Mo5Si3", "film": "LaSn3", "fit": 1}, "method": "One abrupt interface between two stoichiometric slabs in vacuum, at 0 K, with the film strained to the substrate. Indices are on the axes of each space group's standard setting. Each crystal was relaxed beforehand in r²SCAN+rVV10 in VASP. The learned potential PET-MAD ranked its faces and endings, and with D3 chose the arrangement, and but for magnetic metals and some other magnets set the film's thinning and inner displacements and each slab's far face, which DFT holds as they are. r²SCAN+rVV10 in our DFT code (PAW, 480 eV, dipole correction) relaxed up to 6 Å on each side of the interface, and the same atoms of each slab alone, for up to three pairs of endings. The values are those of the pair with the highest work of separation less the cost of its two cuts, which is the potential's less what the bare slabs gain in DFT.", "check_against_measurements": {"summary": "The works were compared with published values for 30 pairs. The 6 pairs of solid elements, whose values rest on estimated surface energies, were 0.27 J/m² off (root mean square), but the 24 of a metal on a carbide, nitride or boride, mostly measured as liquid drops and then raised by 28% (the median by which the solid metals' calculated surface energies exceed their liquids' measured surface tensions), were 1.3 J/m² too high on average, and their differences hardly beat predicting none (1.15 against 1.26 J/m²). The work functions of 41 faces, nearly all of elements, were 0.31 eV off, and 0.11 eV too low on average. Works between other compounds, and the distance, are unchecked. About a fifth of the library was added after this comparison: most of its magnets, ordered alloys and semimetals, every crystal of over 24 atoms, and those with Pr, Nd or a noble gas.", "properties": {"work of separation": {"bar": "missed, with an error in a change of 1.18 J/m², against a bar of 0.45 and 1.44 for predicting no change", "least_change_taken_as_resolved": "1.45 J/m²"}, "contact potential": {"bar": "missed, with an error in a change of 0.41 eV, against a bar of 0.30 and 0.82 for predicting no change", "least_change_taken_as_resolved": "0.45 eV"}}}, "warnings": ["Nothing tests how far the two crystals would react in time, or whether this interface could be grown. Other faces, endings or oxygen contents can give very different values."], "substrate": {"formula": "Mo5Si3", "space_group": "I4/mcm", "lattice_lengths_A": [9.634, 9.634, 4.892], "face": "(100)", "cells_in_the_ending": 1, "outer_planes_before_relaxing": "Mo₂, Mo₂Si₂ at 0.7 Å, Mo₂ at 1.5 Å, Si₂ at 2.4 Å", "on_the_relaxed_bare_face": "each element's outermost atom lies at a depth of 0.0 Å for Mo and 0.2 Å for Si", "bare_work_function_eV": 4.33}, "film": {"formula": "LaSn3", "space_group": "Pm-3m", "lattice_lengths_A": [4.781, 4.781, 4.781], "face": "(100)", "cells_in_the_ending": 1, "outer_planes_before_relaxing": "Sn₂, LaSn at 2.4 Å", "on_the_relaxed_bare_face": "each element's outermost atom lies at a depth of 0.0 Å for Sn and 2.5 Å for La", "note": "The lattice lengths are the unstrained crystal's, and the bare levels the strained film's.", "bare_work_function_eV": 4.5}, "fit": "2 cells of LaSn₃(100) on 1 of Mo₅Si₃(100), with [010] along [001], in 47.1 Å² and 72 atoms; the film is strained by +2.3% and +0.7% in the plane and −1.5% along its normal", "values": {"work_of_separation_J_per_m2": 2.92, "shortest_distance_across_A": 2.68, "contact_potential_eV": 0.17}, "standard_errors": {}, "definitions": {"work_of_separation_J_per_m2": "The energy to part the interface into two relaxed slabs, with the film still strained.", "shortest_distance_across_A": "The shortest distance between an atom of the substrate and one of the film.", "contact_potential_eV": "The film's work function less the substrate's, on the bare faces that join."}, "search": ["the learned potential PET-MAD, with D3's dispersion, relaxed 48 placings of 6 pairs of endings, and has a work of separation of 3.08 J/m² for this one", "Mo₅Si₃ ends, before relaxing and in one cell of its face, in Mo₂, Mo₂Si₂ at 0.7 Å, Mo₂ at 1.5 Å, Si₂ at 2.4 Å", "LaSn₃ ends, before relaxing and in one cell of its face, in Sn₂, LaSn at 2.4 Å"], "other_endings": ["in the same DFT with LaSn₃ ending in LaSn, Sn₂ at 2.4 Å, which ranks 0.18 J/m² behind: contact potential −1.05 eV and work of separation 2.76 J/m², with a bare work function of 3.27 eV for LaSn₃ and Sn–Mo nearest across (its joined cell's furthest atom, of Sn, moved 1.07 Å)", "in the same DFT with Mo₅Si₃ ending in Mo₂, Si₂ at 1.0 Å, Mo₂ at 1.9 Å, Mo₂Si₂ at 2.7 Å, which ranks 0.20 J/m² behind: contact potential +0.32 eV and work of separation 2.49 J/m², with a bare work function of 4.18 eV for Mo₅Si₃ and Sn–Si nearest across (its joined cell's furthest atom, of Sn, moved 0.67 Å)"], "bonding": "shortest distance across 2.68 Å (Sn–Mo, the film's atom first); contacts within 1.17 times their covalent radii and 0.7 Å of both atoms' shortest: Sn–Mo 25.5 per nm² at 2.68–3.05 Å", "structure": {"cell_A": [[4.892, 0.0, 0.0], [0.0, 9.634, 0.0], [0.0, 0.0, 40.32]], "symbols": "Si Si Mo Mo Mo Mo Si Si Mo Mo Mo Mo Si Si Mo Mo Si Si Mo Mo Mo Mo Si Si Mo Mo Mo Mo Si Si Mo Mo Si Si Mo Mo Mo Mo Si Si Mo Mo Mo Mo Si Si Mo Mo La Sn Sn Sn La Sn Sn Sn La Sn Sn Sn La Sn Sn Sn La Sn Sn Sn La Sn Sn Sn", "substrate_atoms": 48, "positions_from_the_learned_potential_A": [[2.43, 1.57, 6.67], [0.0, 8.07, 6.67], [2.45, 4.0, 7.37], [0.0, 5.63, 7.37], [4.89, 0.71, 7.77], [2.45, 8.92, 7.77], [0.01, 3.2, 8.14], [2.45, 6.43, 8.15], [0.0, 7.47, 9.14], [2.45, 2.17, 9.14], [3.67, 4.82, 9.85], [1.22, 4.82, 9.85], [3.67, 0.0, 9.87], [1.22, 0.0, 9.87], [0.0, 2.19, 10.58], [2.45, 7.45, 10.58], [0.0, 6.43, 11.48], [2.45, 3.2, 11.48], [0.0, 8.89, 12.0], [2.45, 0.74, 12.0], [2.45, 5.56, 12.5], [4.89, 4.08, 12.5], [2.45, 8.02, 13.05], [4.89, 1.61, 13.05], [2.45, 2.66, 13.92], [4.89, 6.97, 13.92], [1.22, 0.0, 14.66], [3.67, 0.0, 14.66], [1.22, 4.82, 14.66], [3.67, 4.82, 14.66], [2.44, 6.97, 15.38], [0.0, 2.66, 15.36], [2.45, 1.61, 16.28], [4.89, 8.02, 16.28], [2.45, 4.08, 16.8], [4.89, 5.56, 16.8], [4.89, 0.69, 17.36], [2.44, 8.93, 17.37], [0.01, 3.19, 17.75], [2.45, 6.45, 17.81], [4.89, 7.48, 18.74], [2.45, 2.12, 18.74], [3.67, 4.79, 19.37], [1.22, 4.79, 19.37], [3.67, 9.61, 19.6], [1.22, 9.62, 19.61], [4.89, 2.2, 20.01], [2.44, 7.42, 20.14], [2.43, 6.16, 33.65], [4.88, 3.75, 33.65], [2.45, 3.75, 31.44], [4.89, 6.16, 31.45], [2.44, 6.16, 29.13], [4.89, 3.75, 29.13], [2.44, 3.75, 26.78], [4.89, 6.16, 26.78], [2.44, 5.92, 23.99], [4.89, 3.73, 24.53], [2.44, 3.21, 21.46], [4.89, 6.4, 21.45], [2.43, 1.34, 33.65], [4.88, 8.56, 33.65], [2.45, 8.57, 31.44], [4.89, 1.34, 31.45], [2.44, 1.34, 29.13], [4.89, 8.56, 29.13], [2.44, 8.56, 26.78], [4.89, 1.34, 26.78], [2.44, 1.4, 24.66], [4.89, 8.38, 24.55], [2.44, 8.84, 22.43], [4.89, 1.28, 22.52]], "relaxed_positions_A": [[2.43, 1.57, 6.67], [0.0, 8.07, 6.67], [2.45, 4.0, 7.37], [0.0, 5.63, 7.37], [4.89, 0.71, 7.77], [2.45, 8.92, 7.77], [0.01, 3.2, 8.14], [2.45, 6.43, 8.15], [0.0, 7.47, 9.14], [2.45, 2.17, 9.14], [3.67, 4.82, 9.85], [1.22, 4.82, 9.85], [3.67, 0.0, 9.87], [1.22, 0.0, 9.87], [0.0, 2.19, 10.58], [2.45, 7.45, 10.58], [0.0, 6.43, 11.48], [2.45, 3.2, 11.48], [0.0, 8.89, 12.0], [2.45, 0.74, 12.0], [2.45, 5.56, 12.5], [4.89, 4.08, 12.5], [2.45, 8.02, 13.05], [4.89, 1.61, 13.05], [2.45, 2.66, 13.92], [4.89, 6.97, 13.92], [1.22, 0.0, 14.66], [3.67, 0.0, 14.66], [1.22, 4.82, 14.66], [3.67, 4.82, 14.66], [2.45, 6.98, 15.39], [-0.0, 2.66, 15.38], [2.45, 1.6, 16.27], [4.89, 8.04, 16.28], [2.45, 4.05, 16.8], [4.89, 5.6, 16.8], [4.89, 0.71, 17.35], [2.45, 8.92, 17.36], [0.0, 3.23, 17.77], [2.45, 6.43, 17.82], [4.89, 7.47, 18.74], [2.45, 2.15, 18.74], [3.66, 4.81, 19.42], [1.23, 4.81, 19.42], [3.67, 9.63, 19.59], [1.22, 9.63, 19.59], [4.89, 2.2, 20.0], [2.45, 7.46, 20.1], [2.44, 6.09, 33.76], [4.88, 3.68, 33.77], [2.45, 3.68, 31.55], [4.89, 6.09, 31.56], [2.44, 6.09, 29.25], [4.89, 3.68, 29.25], [2.44, 3.68, 26.89], [4.89, 6.09, 26.89], [2.44, 5.91, 24.01], [4.89, 3.67, 24.69], [2.45, 3.2, 21.51], [4.89, 6.42, 21.5], [2.44, 1.27, 33.76], [4.88, 8.5, 33.77], [2.45, 8.5, 31.55], [4.89, 1.28, 31.56], [2.44, 1.27, 29.25], [4.89, 8.5, 29.25], [2.44, 8.5, 26.89], [4.89, 1.27, 26.89], [2.44, 1.3, 24.68], [4.89, 8.36, 24.69], [2.44, 8.81, 22.41], [4.89, 1.23, 22.49]], "largest_force_eV_per_A": 0.037}, "run_times": ["structure search with the learned potential PET-MAD and D3 (72 atoms): 196 s on 16 vCPUs (AMD EPYC).", "r²SCAN+rVV10 relaxation of a slab in our DFT code, 7 runs (24 to 72 atoms): 50 to 278 s each on 16 vCPUs (AMD EPYC, Intel Xeon).", "r²SCAN+rVV10 single point of a slab in our DFT code, 7 runs (24 to 72 atoms): 23 to 273 s each on 16 vCPUs (AMD EPYC, Intel Xeon)."]}